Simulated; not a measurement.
{"material": "amorphous La₅₄Si₂₈Ta₁₈ oxide", "family": "amorphous high-κ oxides", "design": {"base": "La", "second": "Si", "second_percent": 28, "third": "Ta", "third_percent": 18, "fourth": null, "fourth_percent": 0, "nitrogen": 0}, "nominal_atomic_percent": {"La": 19.15, "O": 64.54, "Si": 9.93, "Ta": 6.38}, "method": "One cell of this glass, which learned potentials quenched from the melt and DFT then relaxed. One cell's values scatter about the glass's. Springs kept the hot anions from pairing. So fast a quench leaves more disorder than a real glass has, and the composition may really crystallise or unmix. VASP then calculated the cells in r²SCAN+rVV10 at one k-point, without spin. A cell counts as relaxed if no force is over 0.15 eV/Å. A learned potential proposes how the ions follow a strain or a field, and directions in which it slides are pinned. That can leave one cell's modulus a fifth too high. The moduli are Voigt's averages, an upper bound. Neighbours are counted within 1.32 times the cation's usual distance to its three nearest anions, and their means are over the cations. The mean bond length averages each kind of bond's median. The formation energy is from the elements' crystals and molecules, whose runs had their own cutoff and k-meshes, with no correction. The electrons' responses are plain r²SCAN's. The spectrum is of independent electrons on a finer mesh, with the empty bands raised by HSE06's shift. Tauc's line is fitted where α is 30,000 to 200,000 per cm, and no gap is given where it ends well below the cells' lowest transitions. The index is at 633 nm, from ε∞ in a finite field, with that spectrum's dispersion.", "check_against_measurements": {"summary": "Against measurements on dense films and bulk glasses of oxides and oxynitrides, this method's mean error, and its root-mean-square error in a change, were: density 1% low and 5% (45 cases); Young's modulus 18% low and 21% (29 cases); index 1% high and 3% (34 cases); dielectric constant κ 3% low and 37% (76 cases); Tauc gap 13% low and 23% (31 cases, and 1 with no value). Over amorphous materials of all sorts, they were 1% high and 2% for 50 bond lengths, and 1% high and 13% for 53 coordination numbers. No formation energy or thermal conductivity was compared.", "properties": {"density": {"bar": "met", "least_change_taken_as_resolved": "12%"}, "Young's modulus": {"bar": "missed, with an error in a change of 21% (23% among films), against a bar of 11% and 64% for predicting no change", "least_change_taken_as_resolved": "26%"}, "refractive index": {"bar": "missed, with an error in a change of 4.1% among films, against a bar of 3.5% and 19% for predicting no change", "least_change_taken_as_resolved": "7%"}, "dielectric constant κ": {"bar": "missed, with an error in a change of 37% (45% among films), against a bar of 15% and 90% for predicting no change", "least_change_taken_as_resolved": "57%"}, "Tauc gap": {"bar": "missed, with an error in a change of 23%, against a bar of 9% and 39% for predicting no change", "least_change_taken_as_resolved": "26%"}, "mean bond length": {"bar": "missed, with an error in a change of 2.7% among films, against a bar of 2% and 22% for predicting no change", "least_change_taken_as_resolved": "4%"}, "mean coordination number": {"bar": "missed, with an error in a change of 13% (15% among films), against a bar of 10% and 69% for predicting no change", "least_change_taken_as_resolved": "17%"}}}, "known_limit": "In the comparison with measurements, five of nine films with much La or Zr had a calculated κ of 1.6 to 1.8 times the measured one, though two of LaLuO₃ had a third too little. So a rise in κ that comes from adding either may not be real.", "atoms_in_the_cell": {"La": 20, "O": 65, "Si": 10, "Ta": 6}, "density_g_per_cm3": 5.817, "youngs_modulus_gpa": 80.662, "mean_coordination": 6.083, "mean_bond_length_angstrom": 2.267, "formation_energy_ev_per_atom": -3.485, "static_dielectric_constant": 18.36, "refractive_index": 1.938, "tauc_gap_ev": 5.476, "bulk_modulus_gpa": 83.502, "shear_modulus_gpa": 30.12, "electronic_dielectric_constant": 3.657, "hse06_gap_between_levels_at_gamma_ev": 5.026, "failures": [], "structure_from_the_learned_potential": {"cubic_cell_side_angstrom": 11.431, "positions_angstrom": {"La": [[7.579, 9.461, 2.244], [2.517, 3.53, 5.901], [8.725, 7.763, 5.158], [4.706, 7.492, 0.67], [5.677, 8.28, 7.498], [1.937, 2.443, 9.552], [5.418, 0.01, 9.423], [6.23, 5.08, 5.052], [11.195, 5.111, 3.391], [10.153, 11.131, 9.866], [3.303, 11.158, 6.272], [9.47, 1.306, 3.242], [5.449, 1.45, 3.783], [10.488, 7.571, 0.084], [1.506, 1.585, 3.006], [7.655, 5.42, 9.61], [10.18, 3.122, 0.051], [2.282, 7.587, 5.429], [2.217, 8.738, 9.241], [4.848, 3.516, 0.573]], "O": [[1.779, 9.705, 4.349], [0.567, 6.929, 9.777], [6.812, 9.156, 4.477], [5.601, 6.203, 8.888], [6.402, 2.737, 8.454], [3.637, 5.609, 1.773], [11.029, 2.833, 2.32], [2.937, 9.027, 0.213], [4.278, 1.142, 1.695], [3.302, 6.693, 10.268], [10.594, 5.436, 8.209], [7.257, 0.676, 2.315], [8.32, 9.41, 6.734], [9.733, 6.437, 2.136], [11.43, 1.84, 4.921], [10.631, 2.633, 7.211], [9.575, 9.009, 3.316], [3.938, 10.046, 8.253], [10.84, 11.384, 6.793], [0.52, 7.296, 3.876], [11.415, 1.527, 10.222], [6.913, 6.727, 6.31], [10.879, 9.004, 5.621], [4.728, 10.819, 4.305], [5.874, 2.702, 5.832], [8.395, 3.867, 2.252], [11.196, 11.175, 3.134], [8.297, 7.626, 9.416], [8.317, 3.893, 7.175], [0.647, 9.869, 10.81], [4.797, 3.756, 3.139], [0.43, 4.662, 5.741], [6.011, 11.083, 6.949], [2.095, 4.075, 3.434], [7.184, 6.3, 3.226], [9.139, 5.497, 11.338], [5.077, 8.74, 2.653], [7.207, 7.84, 0.628], [2.351, 2.341, 0.606], [8.116, 0.517, 5.07], [1.518, 1.517, 7.118], [5.662, 8.862, 10.01], [10.89, 9.37, 8.415], [0.426, 4.315, 10.33], [3.426, 0.571, 10.515], [4.12, 1.721, 7.715], [8.674, 3.194, 9.633], [3.369, 7.093, 7.584], [9.419, 5.298, 5.196], [2.029, 11.246, 1.274], [6.492, 5.222, 0.43], [3.759, 5.649, 4.587], [7.738, 10.445, 9.12], [6.831, 10.72, 0.199], [1.831, 4.913, 8.284], [3.889, 3.976, 9.921], [4.392, 8.57, 5.403], [6.414, 1.846, 11.337], [8.468, 1.178, 7.901], [0.689, 8.903, 1.723], [8.964, 1.014, 0.466], [1.563, 9.601, 6.989], [4.479, 4.296, 7.211], [9.218, 9.465, 11.384], [3.141, 1.678, 4.726]], "Si": [[1.6, 9.769, 0.682], [8.048, 2.686, 8.26], [5.221, 2.825, 7.312], [7.353, 0.784, 0.664], [0.551, 5.438, 9.194], [11.366, 9.789, 6.959], [0.036, 1.43, 6.474], [5.213, 9.275, 4.176], [3.536, 4.833, 3.175], [3.113, 0.894, 0.62]], "Ta": [[8.015, 5.567, 1.674], [10.221, 4.434, 6.669], [3.82, 5.618, 8.864], [7.826, 11.167, 6.728], [7.531, 9.006, 10.397], [0.094, 9.3, 3.586]]}}, "structure_relaxed_by_dft": {"cubic_cell_side_angstrom": 11.396, "positions_angstrom": {"La": [[7.551, 9.437, 2.239], [2.512, 3.521, 5.893], [8.703, 7.706, 5.124], [4.719, 7.447, 0.654], [5.684, 8.272, 7.459], [1.933, 2.445, 9.519], [5.4, 0.041, 9.385], [6.227, 5.05, 5.029], [11.161, 5.091, 3.388], [10.128, 11.117, 9.842], [3.268, 11.107, 6.237], [9.427, 1.318, 3.237], [5.429, 1.434, 3.78], [10.438, 7.567, 0.04], [1.498, 1.58, 3.0], [7.682, 5.428, 9.502], [10.15, 3.124, 0.056], [2.256, 7.557, 5.436], [2.253, 8.713, 9.237], [4.826, 3.513, 0.572]], "O": [[1.762, 9.717, 4.369], [0.589, 6.921, 9.738], [6.785, 9.129, 4.466], [5.606, 6.19, 8.861], [6.374, 2.663, 8.431], [3.637, 5.596, 1.771], [10.996, 2.844, 2.327], [2.944, 8.998, 0.226], [4.283, 1.145, 1.692], [3.302, 6.655, 10.249], [10.551, 5.452, 8.183], [7.225, 0.66, 2.307], [8.25, 9.311, 6.723], [9.727, 6.405, 2.104], [11.369, 1.851, 4.913], [10.59, 2.64, 7.213], [9.533, 8.991, 3.298], [3.944, 10.021, 8.225], [10.778, 11.345, 6.788], [0.521, 7.283, 3.871], [11.38, 1.54, 10.188], [6.915, 6.676, 6.311], [10.832, 8.974, 5.61], [4.688, 10.776, 4.27], [5.877, 2.69, 5.8], [8.343, 3.839, 2.22], [11.146, 11.156, 3.108], [8.349, 7.622, 9.421], [8.279, 3.892, 7.191], [0.654, 9.849, 10.775], [4.799, 3.744, 3.141], [0.45, 4.696, 5.752], [5.995, 11.061, 6.913], [2.093, 4.055, 3.43], [7.183, 6.299, 3.215], [9.114, 5.469, 11.287], [5.057, 8.687, 2.634], [7.212, 7.81, 0.625], [2.348, 2.349, 0.607], [8.106, 0.505, 5.063], [1.501, 1.505, 7.104], [5.653, 8.824, 9.969], [10.792, 9.331, 8.409], [0.425, 4.311, 10.299], [3.412, 0.569, 10.479], [4.079, 1.719, 7.666], [8.626, 3.17, 9.637], [3.351, 7.066, 7.567], [9.359, 5.222, 5.142], [2.028, 11.215, 1.285], [6.456, 5.222, 0.41], [3.744, 5.635, 4.596], [7.723, 10.423, 9.051], [6.797, 10.691, 0.168], [1.832, 4.889, 8.247], [3.891, 3.942, 9.877], [4.364, 8.534, 5.384], [6.38, 1.849, 11.293], [8.478, 1.166, 7.872], [0.681, 8.879, 1.732], [8.933, 1.018, 0.46], [1.536, 9.566, 7.008], [4.491, 4.29, 7.183], [9.185, 9.472, 11.374], [3.124, 1.666, 4.715]], "Si": [[1.599, 9.739, 0.69], [8.024, 2.656, 8.254], [5.209, 2.803, 7.279], [7.32, 0.788, 0.654], [0.552, 5.429, 9.154], [11.303, 9.748, 6.965], [0.013, 1.428, 6.468], [5.184, 9.234, 4.153], [3.533, 4.822, 3.176], [3.108, 0.899, 0.623]], "Ta": [[7.986, 5.554, 1.64], [10.186, 4.423, 6.647], [3.823, 5.595, 8.827], [7.818, 11.098, 6.724], [7.519, 9.001, 10.362], [0.086, 9.286, 3.587]]}}, "run_times": ["melt and quench on the learned potential PET-MAD-S 1.6 (with VASP's single points, to correct its pressure), 6 runs (96 to 102 atoms): 4,219 to 5,852 s each on 4 vCPUs (Intel Xeon).", "r²SCAN+rVV10 relaxation in VASP, 6 runs (96 to 102 atoms): 392 to 2,679 s each on 16 vCPUs (AMD EPYC, Intel Xeon).", "r²SCAN response to a field in VASP, 4 runs (101 to 102 atoms): 1,836 to 4,658 s each on 16 vCPUs (AMD EPYC, Intel Xeon).", "r²SCAN+rVV10 force constants in VASP, 4 runs (101 to 102 atoms): 759 to 1,342 s each on 16 vCPUs (AMD EPYC).", "r²SCAN+rVV10 elastic constants in VASP, 6 runs (96 to 102 atoms): 1,430 to 4,314 s each on 16 vCPUs (AMD EPYC, Intel Xeon).", "HSE06 levels in VASP, 4 runs (101 to 102 atoms): 281 to 491 s each on 16 vCPUs (AMD EPYC, Intel Xeon).", "r²SCAN optical spectrum in VASP, 4 runs (101 to 102 atoms): 1,002 to 1,292 s each on 16 vCPUs (AMD EPYC, Intel Xeon)."]}